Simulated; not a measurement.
{"formula": "VMnSi", "space_group": "P-62m", "property": "relaxed structure and formation energy", "method": {"name": "r²SCAN", "program": "dft", "known_error": "On magnetic metals in our tests, it missed measured formation enthalpies by 0.08 eV per atom and volumes by 2% on average. Its competing phases and elements may have used any of our builds. Put on one zero, their energies agreed within 0.13 meV per atom in nine of ten, but about one magnetic run in fifty ended in another state."}, "notes": ["A learned potential took the relaxation's first steps, and DFT finished it. No distortion of lower symmetry was looked for, except any that an order of spins or orbitals brings, so the crystal may be unstable against one.", "The hull is built from a list of measured and predicted phases of these elements, in the same method. Most of those were relaxed by a learned potential and then loosely by DFT, which in a few left the potential's cell as it was.", "In our tests the cohesive energies of 22 transition metals missed by 0.4 eV per atom on average, and a compound carries its elements' errors in proportion.", "The states at the Fermi level are averaged over about 0.1 eV.", "A label such as Si1 counts that element's sites, in the structure's order.", "The formation energy is relative to bcc V, antiferromagnetic δ-Mn (lower in r²SCAN than its usual form) and diamond Si.", "A non-collinear magnetic order, of which none was calculated, may be lower.", "r²SCAN can give a metal moments that are too large, or that the real one lacks, and can choose the wrong order."], "caution": "Some of these results are doubtful; see the notes after them.", "values": {"formation_energy_eV_per_atom": -0.443, "energy_above_hull_meV_per_atom": 41, "cohesive_energy_eV_per_atom": 4.63, "band_gap_eV": 0.0, "states_at_fermi_level_per_eV_per_atom": 0.65, "unenhanced_sommerfeld_coefficient_mJ_per_K2_per_mol_of_atoms": 1.54, "density_g_per_cm3": 5.82, "volume_Å3_per_atom": 12.75, "magnetic_order": "antiferromagnetic", "kind_of_order_is_decided_in_this_method": true, "net_moment_μB_per_formula_unit": 0.0, "dimensions_of_bonding": 3, "is_polar": false, "nearest_neighbours_Å": {"Mn–Si": 2.32, "V–Si": 2.53}, "neighbours": {"V": "5 Si (4 at 2.53 and 1 at 2.59 Å), 6 Mn (2 at 2.69 and 4 at 2.80 Å) and 6 V (2 at 3.28 and 4 at 3.34 Å)", "Mn": "4 Si (2 at 2.32 and 2 at 2.39 Å), 6 V (2 at 2.69 and 4 at 2.80 Å) and 2 Mn at 2.83 Å", "Si1": "6 Mn at 2.32 Å and 3 V at 2.59 Å", "Si2": "3 Mn at 2.39 Å and 6 V at 2.53 Å"}, "shortest_distances_of_other_pairs_Å": {"Si–Si": 3.28}, "lowest_mixture_of_other_formulas": [{"formula": "V5Si3", "space_group": "I4/mcm", "share_of_atoms": 0.4, "formation_energy_eV_per_atom": -0.622, "structure_is_from": "the Materials Project"}, {"formula": "Mn2VSi", "space_group": "Fm-3m", "share_of_atoms": 0.333, "formation_energy_eV_per_atom": -0.402, "structure_is_from": "the Materials Project"}, {"formula": "Mn5Si3", "space_group": "P6_3/mcm", "share_of_atoms": 0.267, "formation_energy_eV_per_atom": -0.378, "structure_is_from": "the Materials Project"}], "energy_above_that_mixture_meV_per_atom": 41}, "structure": {"cell": {"a": 6.351, "c": 3.284}, "sites": [["V", "3f", 0.4073, 0, 0], ["Mn", "3g", 0.7423, 0, 0.5], ["Si", "1a", 0, 0, 0], ["Si", "2d", "1/3", "2/3", 0.5]], "relaxed_in": "r²SCAN", "before_relaxation": {"source": "a calculated one from the Alexandria database", "space_group": "P-62m", "cell": {"a": 6.466, "c": 3.017}, "sites": [["V", "3f", 0.3969, 0, 0], ["Mn", "3g", 0.7341, 0, 0.5], ["Si", "1a", 0, 0, 0], ["Si", "2d", "1/3", "2/3", 0.5]]}}, "notes_on_the_results": {"notes": ["Another structure of this formula, one built by analogy with a form of VNiSi, in space group Pnma, lies 2 meV per atom below the crystal, which counts as a tie, and has nearly the same volume.", "The relaxed crystal is itself among the listed phases, one built by analogy with a form of NbMnSi.", "In its magnetic order, a distortion strains the crystal by up to 0.2% and shifts atoms by up to 0.02 Å, which is averaged out in the structure that is given."]}, "run_times": {"relaxation_and_ground_state": ["The learned potential PET-OMat, first guess at the structure, which DFT may not use (9 atoms): 11 s on 4 vCPUs (AMD EPYC).", "r²SCAN single point, 4 runs (9 atoms, spin-polarised): from 55 s (128 k-points) to 4.3 min (432 k-points, light settings) on 4 vCPUs (Intel Xeon), summing to 8.3 min.", "r²SCAN relaxation, 6 runs (spin-polarised): from 12 s (9 atoms, 360 k-points, 3 steps) to 58 s (9 atoms, 432 k-points, 8 steps) on 16 vCPUs, summing to 3.6 min.", "r²SCAN single point, 20 runs (9 atoms): from 14 s (468 k-points, light settings) to 71 s (468 k-points, spin-polarised, light settings) on 4 vCPUs (Intel Xeon), summing to 14 min.", "r²SCAN single point, 17 runs (spin-polarised): from 9 s (18 atoms, 252 k-points, light settings) to 66 s (18 atoms, 396 k-points) on 16 vCPUs (Intel Xeon), summing to 8.1 min.", "r²SCAN single point with band energies (18 atoms, 396 k-points, bands at 196 k-points, spin-polarised): 1.7 min on 16 vCPUs (Intel Xeon).", "Together these used 5.1 vCPU-hours."]}}